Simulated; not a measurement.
{"step": "SiHCl3* → SiHCl2* + Cl*", "face": "PtSi(011)", "about": "Part of a network of reactions for the thermal atomic layer deposition of PtSi on itself. The slab was cut from the crystal at rev-vdW-DF2's lattice (a = 5.657, b = 3.626, c = 5.967 Å), and is 8.2 Å thick, with its lowest 50% of atoms held and Si outermost. In rev-vdW-DF2 it had the lowest surface energy of 37 endings of 9 low-index faces that aren't polar, each in its smallest cell, at chemical potentials midway between those of the film's equilibria with its two neighbouring solids. In rev-vdW-DF2's tests of this slab with Cl, CO and an adatom, a finer k-mesh than the energies' moved an energy of adsorption by up to 0.02 eV (1.4%), and more held layers by 0.11 eV (9.7%), where the percentages are of those energies' mean size.", "method": "Plane-wave PAW DFT in our DFT code. rev-vdW-DF2 made the structures and vibrations, from starts that learned potentials proposed, and r²SCAN+rVV10, optB88-vdW and RPBE are single points on those structures. optB88-vdW is close kin to rev-vdW-DF2, so their agreement shows little, and RPBE has no dispersion, so it binds large fragments too weakly. A star marks what is adsorbed. Each fragment is alone in its cell on a clean face, where a film that grows is crowded and rough. Energies are electronic, with no zero-point energy unless they say so. The slab is Pt48Si48, with its lowest 48 atoms held, in a cell of 1.58 nm² by 27.5 Å, with a dipole correction. Its k-mesh is 2×2 shifted for structures and 2×2 shifted for energies, which are extrapolated from a Gaussian smearing of 0.2 eV. Each energy had a search for lower electronic states. rev-vdW-DF2's also tested for a magnet, and the other methods have spin only where it found one. Wavenumbers are with the slab held still, so by the reduced mass the stretch of a bond to one of its atoms is too low, by up to about half where that atom is much the lighter. Reactants and products are each at their lowest found, and apart, from runs that aren't among those timed here. For a metal complex that any cycle doses, a whole silane, H2, O2, O3 and N2O, that is only among the forms in which it lands from the gas. Free molecules and solids were relaxed in rev-vdW-DF2 too, in cells and meshes of their own, and each method has one cutoff for them and the slab. Atoms count as bonded within 1.22 times the sum of their covalent radii plus 0.1 Å, and hollows of different stacking aren't told apart.", "search": "The learned potential PET-MAD began 18 scans and 40 guesses with the bonds half made, and refined the lowest, which it also tried at 24 other places. Another learned potential climbed from 32 copies of the lowest tops. DFT tried 4 of the lowest paths, and a lower one may exist. Moves between sites and conformers are taken to be faster than the step. One calculator jumped between all these structures, which is the likely cause of any warning on its trajectory's energy.", "known_errors": ["Against 15 barriers of small molecules on Ru, Rh, Ir and NiAl, derived from measurements (three are those of functionals that match molecular beams, one of them RPBE), the mean absolute error was 0.41 eV (46% of the mean size) in rev-vdW-DF2, 0.50 (55%) in r²SCAN+rVV10, 0.35 (39%) in optB88-vdW and 0.16 (18%) in RPBE. On average rev-vdW-DF2 put the 7 from the gas 0.56 eV (77%) too low, the 5 splittings on the surface 0.29 eV (31%) too low and the 3 recombinations 0.28 eV (22%) too high. In rev-vdW-DF2, 29 differences between them of over 0.2 eV (0.87 on average) were 58% off, and 86% had the right sign. So rev-vdW-DF2 missed our pass mark (0.2 eV and 25%, with differences under 50% off and 85% right in sign). RPBE met it. Trends between faces are barely tested. No measured case had a halogen, a precursor or a large ligand, or was on Mo or a silicide.", "A random 162 steps were searched again on PET-MAD alone, about three times as hard and from another seed. In rev-vdW-DF2 its top was over 0.1 eV lower (about 14% of a typical barrier) in 24, and that much higher in 11. Only 10 of the lower ones were converged saddles that lead to the products, and those were at most 0.5 eV lower.", "As a test of the program alone, VASP made r²SCAN+rVV10 single points on the same structures for 1099 steps of smaller fragments without spin. Its barriers differed from our DFT code's by a mean 0.004 eV (0.6% of their mean size), and by at most 0.03."], "outcome": "The top is a saddle that was converged on DFT's forces, with a negative curvature along its mode. DFT relaxations from its two sides gave the structures before and after it. Those could stop at 0.05 eV/Å, so either may be a shelf and no true minimum. The saddle's mode hardly changes the reacting Si–Cl distance, so it's mainly another motion, such as a turn, a slide or an approach to the slab.", "top_above_the_reactants_eV": {"rev-vdW-DF2": 0.47, "r²SCAN+rVV10": 0.49, "optB88-vdW": 0.49, "RPBE": 0.69, "range": "0.22 eV, 41% of their mean size (0.02 eV without RPBE)"}, "top_above_the_free_molecule_eV": {"rev-vdW-DF2": 0.1, "r²SCAN+rVV10": 0.07, "optB88-vdW": 0.0, "RPBE": 0.92, "range": "0.92 eV, 338% of their mean size (0.10 eV without RPBE)", "signs": "too near zero to tell"}, "reaction_energy_eV": {"rev-vdW-DF2": -1.38, "r²SCAN+rVV10": -1.63, "optB88-vdW": -1.32, "RPBE": -1.29, "range": "0.34 eV, 24% of their mean size (0.31 eV without RPBE)", "signs": "agree"}, "rates": {"about": "By transition-state theory, at kT/h over the highest in free energy of the top and the two sides, with no tunnelling, diffusion or count of equivalent paths. Where two fragments meet, a constant is per site, and is to be multiplied by both coverages. The adsorbate's atoms vibrate harmonically on a rigid slab, with imaginary modes and those under 50 cm⁻¹ raised to that, which understates the entropy of what is loosely bound.", "°C": [200, 300, 400], "forward": {"rev-vdW-DF2_zero_point_change_to_the_top_eV": -0.02, "rev-vdW-DF2_prefactor_over_the_top_at_300_°C_per_s": "1.7e+12", "log10_rate_constant_per_s": {"rev-vdW-DF2": [7.3, 8.2, 8.8], "r²SCAN+rVV10": [7.1, 8.0, 8.7], "optB88-vdW": [7.1, 8.1, 8.7], "RPBE": [5.0, 6.3, 7.2], "range": [2.3, 1.9, 1.6], "range_without_RPBE": [0.2, 0.2, 0.1]}}, "backward": {"rev-vdW-DF2_zero_point_change_to_the_top_eV": 0.0, "rev-vdW-DF2_prefactor_over_the_top_at_300_°C_per_s": "4.6e+12", "log10_rate_constant_per_s": {"rev-vdW-DF2": [-7.0, -3.6, -1.2], "r²SCAN+rVV10": [-9.9, -6.0, -3.2], "optB88-vdW": [-6.7, -3.3, -0.9], "RPBE": [-8.4, -4.7, -2.1], "range": [3.2, 2.7, 2.3], "range_without_RPBE": [3.2, 2.7, 2.3]}}, "from_the_gas": {"about": "Of an ideal gas that is trapped at every collision, and then either leaves or takes this step, on 15 sites a nm².", "collisions_per_site_and_s_at_10_Pa": [6900.0, 6300.0, 5800.0], "log10_chance_per_collision": {"rev-vdW-DF2": [-5.2, -4.8, -4.5], "r²SCAN+rVV10": [-4.9, -4.6, -4.3], "optB88-vdW": [-4.2, -4.0, -3.8], "RPBE": [-13.9, -12.0, -10.7], "range": [9.7, 8.0, 6.9], "range_without_RPBE": [1.0, 0.8, 0.7]}}}, "in_rev-vdW-DF2": {"apart": {"SiHCl3*": "no bond to the slab", "Cl*": "Cl to 1 Si", "SiHCl2*": "Si to 1 Si"}, "along_the_path": {"before": {"eV_against_the_top_on_the_structures_mesh": -0.46, "parting_Si2–Cl5_Å": 2.05, "bonded": "no bond to the slab"}, "top": {"eV_against_the_top_on_the_structures_mesh": 0.0, "parting_Si2–Cl5_Å": 2.13, "bonded": "Si to 1 Si"}, "after": {"eV_against_the_top_on_the_structures_mesh": -1.83, "parting_Si2–Cl5_Å": 4.03, "bonded": "Si to 1 Si; Cl to 1 Si"}}, "at_the_top": {"bonds_to_the_slab_Å": {"Si2–Si(s)": [2.72]}, "own_bonds_Å": {"Cl1–Si2": 2.11, "Si2–H3": 1.48, "Si2–Cl4": 2.11, "Si2–Cl5": 2.13}, "bader_charge_e": -0.26, "bader_charges_e": {"Cl1": -0.73, "Si2": 2.53, "H3": -0.62, "Cl4": -0.72, "Cl5": -0.72}, "work_function_eV": {"clean": 5.07, "with_it": 5.43}, "largest_move_of_a_slab_atom_Å": 0.09, "wavenumbers_cm-1": "92i 16 28 32 70 77 129 135 162 355 478 501 848 856 2177", "structure_Å": "Cl1 0.00 0.00 2.63; Si2 -0.54 -2.03 2.74; H3 -0.80 -2.08 4.20; Cl4 0.97 -3.51 2.71; Cl5 -2.52 -2.58 2.16; Si(s) -0.02 -2.07 0.08"}}, "notes": ["SiHCl3* is taken as it lands from the gas, with no full bond from its Si to the slab. A form with one may be much lower, and may be the one in which it lands on another face.", "In RPBE the reactant lies above the free molecule at this structure, so that method's rates here mean little."], "run_times": ["a search for a fragment's poses with the learned potential PET-MAD (101 atoms): 455 s on 16 vCPUs (AMD EPYC).", "a search for a step's saddles with the learned potential PET-MAD (101 atoms): 1,702 s on 16 vCPUs (AMD EPYC).", "rev-vdW-DF2 search for a saddle and its ends in our DFT code, with the learned potential PET-MAD choosing the steps, 2 runs (101 atoms): 1,730 to 4,170 s each on 16 vCPUs (Intel Xeon).", "rev-vdW-DF2 relaxation of a slab in our DFT code (96 atoms): 43 s on 16 vCPUs (AMD EPYC).", "rev-vdW-DF2 single point on a slab in our DFT code, with a search for lower electronic states, 3 runs (96 to 101 atoms): 36 to 480 s each on 16 vCPUs (AMD EPYC, Intel Xeon).", "r²SCAN+rVV10 single point on a slab in our DFT code, with a search for lower electronic states, 2 runs (96 to 101 atoms): 139 to 601 s each on 16 vCPUs (AMD EPYC, Intel Xeon).", "optB88-vdW single point on a slab in our DFT code, with a search for lower electronic states, 2 runs (96 to 101 atoms): 39 to 65 s each on 16 vCPUs (AMD EPYC, Intel Xeon).", "RPBE single point on a slab in our DFT code, with a search for lower electronic states, 2 runs (96 to 101 atoms): 25 to 35 s each on 16 vCPUs (AMD EPYC).", "searches for saddles and their ends with a learned potential, and not DFT (101 atoms): 7 s on one shared H100.", "rev-vdW-DF2 force constants of an adsorbate by finite differences in our DFT code (101 atoms): 1,027 s on 16 vCPUs (Intel Xeon)."]}